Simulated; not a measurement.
{"formula": "Mo3Ni2N", "space_group": "P4_132", "property": "orbital make-up of the electronic states", "method": {"name": "r²SCAN, with Löwdin's projections of the states", "program": "our DFT code", "known_error": "In our tests on 61 crystals, our DFT code and VASP agreed within 0.05 eV on a centre and 1 point on a share nine times in ten, but another choice of orbitals often changes a share by 10 to 60% of itself, and typically moves a centre by 0.1 eV, or by 0.3 for an early metal's d and 0.7 for a metal's p."}, "notes": ["Our DFT code projects the states on free atoms' orbitals, made orthogonal by Löwdin's method, and our own script averages over energy, so counts and shares are approximate.", "A shell's centre is the mean energy of the middle 80% of its filled states, over all its element's atoms, and its marks are the means around their 10% and 90% points. Its count includes its share of the bonds, so a formally empty shell has one too.", "What a shell has below the lowest energy that is counted, as in the 2s bands of N, O and F, is left out, so its count can be short.", "Energies are from the Fermi level, and states are counted down to −12 eV. A shell may have gaps between its marks, so its centre is a mean and needn't be a level. Weight in a distant band can pull a mark far out, and the centre too.", "Densities of states are of both spins, and are converged to about 5%, except beside narrow peaks and in dips. Those at the Fermi level are averaged over about 0.1 eV, so beside a steep edge they take in its tail.", "The rest of the states lies in shells that aren't named, such as most elements' outer s, or in no orbital, as between the atoms. Most metals' empty p shells aren't projected on, so their neighbours' counts and shares take in part of that weight."], "caution": "The crystal's structure or ground state is in some doubt; see the notes after the results.", "structure": {"cell": {"a": 6.609}, "sites": [["Mo", "12d", 0.125, 0.2003, 0.4503], ["Ni", "8c", 0.0666, 0.0666, 0.0666], ["N", "4a", 0.375, 0.375, 0.375]], "relaxed_in": "r²SCAN", "starting_structure": "a measured one from the Crystallography Open Database"}, "values": {"filled_shells": {"Mo 4d": {"electrons_per_atom": 5.0, "centre_eV": -3.06, "lower_mark_eV": -6.5, "upper_mark_eV": -0.7}, "Ni 3d": {"electrons_per_atom": 8.8, "centre_eV": -2.01, "lower_mark_eV": -3.6, "upper_mark_eV": -0.7}, "N 2p": {"electrons_per_atom": 4.0, "centre_eV": -6.61, "lower_mark_eV": -8.2, "upper_mark_eV": -3.3}}, "states_at_the_fermi_level_per_eV_per_atom": 0.39, "mean_states_per_eV_per_atom_in_ranges_from_the_fermi_level": {"−1.5 to 0 eV": 1.17, "−0.3 to 0 eV": 0.61, "0 to 0.3 eV": 0.5, "0 to 1.5 eV": 0.64}, "shares_at_the_fermi_level_percent": {"Mo 4d": 50, "Ni 3d": 38, "N 2p": 4, "the rest": 8}, "states_at_the_fermi_level_per_eV_per_atom_of_its_element": {"Mo 4d": 0.39, "Ni 3d": 0.45, "N 2p": 0.089}}, "ground_state": {"method": "r²SCAN", "program": "our DFT code", "energy_above_hull_meV_per_atom": 0, "magnetic_order": "none"}, "notes_on_the_results": {"notes": ["Within 1.5 eV of the Fermi level the density of states, per eV and atom and averaged over about 0.1 eV, is highest (1.63) at −1.00 eV. Within 1.5 eV of the Fermi level it is lowest (0.37) at +0.35 eV.", "The remaining notes are on the crystal's structure and ground state.", "Learned potentials relaxed some other structures of this formula and put them higher, and DFT didn't calculate them, so one may still be lower."]}, "run_times": {"this_property": ["Our DFT code, r²SCAN single point with density of states (24 atoms, 6×6×6 k-mesh, 10×10×10 k-mesh for the density of states): 55 s on 16 vCPUs (AMD EPYC)."]}}